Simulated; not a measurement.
{"formula": "PbAuF5", "space_group": "C2/c", "property": "electric field gradients and quadrupole couplings", "method": {"name": "r²SCAN+rVV10", "program": "dft", "known_error": "These runs use's own PAW data, which differ from the ground state's."}, "notes": ["The gradients are for atoms at rest. Vzz is the tensor's principal value of largest size. A coupling is the size of eQVzz/h, for the isotope's tabulated quadrupole moment Q (Stone, IAEA, INDC(NDS)-0833, 2021). A site's number counts its element's sites in the structure's order.", "Spin–orbit coupling is left out, which can move the gradients at and beside Pb and Au. In our tests it moved some heavy elements' by next to nothing, and Bi's in Bi₂Se₃ by over half.", "We haven't compared a gradient at Pb with measurement, so the known error doesn't cover it.", "The remaining notes are on the crystal's structure and ground state.", "In our tests on compounds of Rh, Ir, Pd, Pt or Au with oxygen or a halogen, the gap in r²SCAN+rVV10 was typically 30 to 50% narrower than HSE06's, which may itself be too wide."], "structure": {"cell": {"a": 7.277, "b": 10.111, "c": 6.421, "beta": 100.1}, "sites": [["Pb", "4e", 0, 0.3453, 0.25], ["Au", "4a", 0, 0, 0], ["F", "4b", 0, 0.5, 0], ["F", "8f", 0.1813, 0.1225, 0.146], ["F", "8f", 0.1514, 0.149, 0.6162]], "relaxed_in": "r²SCAN+rVV10", "starting_structure": "a calculated one from the Alexandria database"}, "values": {"sites": {"Pb": {"Vzz_1e21_V_per_m2": 22.9, "asymmetry": 0.64}, "Au": {"Vzz_1e21_V_per_m2": -13.8, "asymmetry": 0.42, "Vzz_axis": "at 90° to its shortest bond (to F)", "isotope": "197Au", "quadrupole_coupling_size_MHz": 182, "highest_NQR_line_MHz": 93.9}, "F1": {"Vzz_1e21_V_per_m2": 9.77, "asymmetry": 0.13}, "F2": {"Vzz_1e21_V_per_m2": 23.0, "asymmetry": 0.03}, "F3": {"Vzz_1e21_V_per_m2": 21.7, "asymmetry": 0.11}}}, "ground_state": {"method": "r²SCAN+rVV10", "program": "dft", "energy_above_hull_meV_per_atom": 41, "magnetic_order": "none"}, "notes_on_the_results": {"notes": ["By Löwdin's projections in the DFT code, Au's d orbitals hold 8.84 electrons, and dxy + dx²−y² − (dxz + dyz)/2 − dz² is −0.87, with z along the axis of Vzz. These counts move charge from anions to cations, so they compare only between sites with like neighbours, and to about 0.03 electron. A positive imbalance makes Vzz more positive, but uneven p orbitals, which aren't counted, often outweigh it.", "The gradient at Au is less sure than the known error says. Those of linear gold(I) were 11 to 38% too small, and those of square-planar gold(III) up to 1.9 mm/s off, most of all where the measured one is near zero."]}, "run_times": {"this_property": ["r²SCAN+rVV10 single point with electric field gradients (14 atoms, 180 k-points): 28 s on 4 vCPUs (Intel Xeon).", "r²SCAN+rVV10 single point (14 atoms, 180 k-points): 11 s on 16 vCPUs (AMD EPYC).", "Together these used 4.8 vCPU-minutes."]}}